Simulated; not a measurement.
{"material": "P4/nmm ZrS(001) on I4/mmm Y₂BiO₂(101)", "family": "joints between two conductors", "design": {"substrate": "Y2BiO2", "film": "ZrS", "fit": 1}, "method": "One abrupt interface between two stoichiometric slabs in vacuum, at 0 K, with the film strained to the substrate. Indices are on the axes of each space group's standard setting. Each crystal was relaxed beforehand in r²SCAN+rVV10 in VASP. The learned potential PET-MAD ranked its faces and endings, and with D3 chose the arrangement, and but for magnetic metals and some other magnets set the film's thinning and inner displacements and each slab's far face, which DFT holds as they are. r²SCAN+rVV10 in our DFT code (PAW, 480 eV, dipole correction) relaxed up to 6 Å on each side of the interface, and the same atoms of each slab alone, for up to three pairs of endings. The values are those of the pair with the highest work of separation less the cost of its two cuts, which is the potential's less what the bare slabs gain in DFT.", "check_against_measurements": {"summary": "The works were compared with published values for 30 pairs. The 6 pairs of solid elements, whose values rest on estimated surface energies, were 0.27 J/m² off (root mean square), but the 24 of a metal on a carbide, nitride or boride, mostly measured as liquid drops and then raised by 28% (the median by which the solid metals' calculated surface energies exceed their liquids' measured surface tensions), were 1.3 J/m² too high on average, and their differences hardly beat predicting none (1.15 against 1.26 J/m²). The work functions of 41 faces, nearly all of elements, were 0.31 eV off, and 0.11 eV too low on average. Works between other compounds, and the distance, are unchecked. About a fifth of the library was added after this comparison: most of its magnets, ordered alloys and semimetals, every crystal of over 24 atoms, and those with Pr, Nd or a noble gas.", "properties": {"work of separation": {"bar": "missed, with an error in a change of 1.18 J/m², against a bar of 0.45 and 1.44 for predicting no change", "least_change_taken_as_resolved": "1.45 J/m²"}, "contact potential": {"bar": "missed, with an error in a change of 0.41 eV, against a bar of 0.30 and 0.82 for predicting no change", "least_change_taken_as_resolved": "0.45 eV"}}}, "warnings": ["Nothing tests how far the two crystals would react in time, or whether this interface could be grown. Other faces, endings or oxygen contents can give very different values."], "substrate": {"formula": "Y2BiO2", "space_group": "I4/mmm", "lattice_lengths_A": [3.855, 3.855, 13.401], "face": "(101)", "cells_in_the_ending": 1, "outer_planes_before_relaxing": "O, Y at 0.3 Å, Y at 1.5 Å, O at 1.9 Å", "on_the_relaxed_bare_face": "each element's outermost atom lies at a depth of 0.0 Å for O, 0.5 Å for Y and 2.4 Å for Bi", "bare_work_function_eV": 2.27}, "film": {"formula": "ZrS", "space_group": "P4/nmm", "lattice_lengths_A": [3.592, 3.592, 5.526], "face": "(001)", "cells_in_the_ending": 1, "outer_planes_before_relaxing": "S, Zr at 0.6 Å, Zr at 2.7 Å", "on_the_relaxed_bare_face": "each element's outermost atom lies at a depth of 0.0 Å for S and 0.6 Å for Zr", "note": "The lattice lengths are the unstrained crystal's, and the bare levels the strained film's.", "bare_work_function_eV": 3.38}, "fit": "6 cells of ZrS(001) on 3 of Y₂BiO₂(101), with [010] along [1-1-1], in 80.6 Å² and 132 atoms; the film is strained by +4.9% and −0.7% in the plane and −2.7% along its normal", "values": {"work_of_separation_J_per_m2": 1.01, "shortest_distance_across_A": 2.2, "contact_potential_eV": 1.11}, "standard_errors": {}, "definitions": {"work_of_separation_J_per_m2": "The energy to part the interface into two relaxed slabs, with the film still strained.", "shortest_distance_across_A": "The shortest distance between an atom of the substrate and one of the film.", "contact_potential_eV": "The film's work function less the substrate's, on the bare faces that join."}, "search": ["the learned potential PET-MAD, with D3's dispersion, relaxed 30 placings of 3 pairs of endings, and has a work of separation of 0.97 J/m² for this one", "Y₂BiO₂ ends, before relaxing and in one cell of its face, in O, Y at 0.3 Å, Y at 1.5 Å, O at 1.9 Å", "ZrS ends, before relaxing and in one cell of its face, in S, Zr at 0.6 Å, Zr at 2.7 Å"], "other_endings": ["in the same DFT with Y₂BiO₂ ending in Bi, O at 0.9 Å, Y at 1.2 Å, Y at 2.5 Å, which ranks 0.13 J/m² behind: contact potential −0.49 eV and work of separation 0.88 J/m², with a bare work function of 3.87 eV for Y₂BiO₂ and Zr–O nearest across (its joined cell's furthest atom, of Bi, moved 1.02 Å)", "in the same DFT with Y₂BiO₂ ending in Y, O at 0.3 Å, Bi at 1.2 Å, O at 2.2 Å, which ranks 0.17 J/m² behind: contact potential +0.87 eV and work of separation 0.94 J/m², with a bare work function of 2.51 eV for Y₂BiO₂ and Zr–O nearest across (its joined cell's furthest atom, of O, moved 1.29 Å; less sure, for a rearranged joined cell)"], "bonding": "shortest distance across 2.20 Å (Zr–O, the film's atom first); contacts within 1.17 times their covalent radii and 0.7 Å of both atoms' shortest: Zr–O 3.7 per nm² at 2.20–2.29 Å, S–Y 5.0 per nm² at 2.66–3.45 Å, Zr–Y 1.2 per nm² at 4.23 Å", "structure": {"cell_A": [[1.928, 6.972, 0.0], [-11.566, 0.0, 0.0], [0.0, 0.0, 43.2]], "symbols": "Bi O Y Y O Bi O Y Y O Bi O Y Y O Bi O Y Y O Bi O Y Y O Bi O Y Y O Bi O Y Y O Bi O Y Y O Bi O Y Y O Bi O Y Y O Bi O Y Y O Bi O Y Y O S Zr Zr S S Zr Zr S S Zr Zr S S Zr Zr S S Zr Zr S S Zr Zr S S Zr Zr S S Zr Zr S S Zr Zr S S Zr Zr S S Zr Zr S S Zr Zr S S Zr Zr S S Zr Zr S S Zr Zr S S Zr Zr S S Zr Zr S S Zr Zr S", "substrate_atoms": 60, "positions_from_the_learned_potential_A": [[-7.72, 3.97, 6.97], [-7.71, 0.38, 7.11], [-5.79, 1.34, 7.38], [-5.79, 5.92, 8.77], [-9.64, 0.02, 9.1], [-7.71, 3.17, 9.98], [-5.78, 6.44, 10.96], [-5.79, 0.52, 11.27], [-5.78, 4.83, 12.49], [-7.71, 5.88, 12.8], [-7.71, 2.13, 13.72], [-5.78, 5.35, 14.65], [-7.71, 6.41, 14.95], [-5.79, 3.7, 16.14], [-7.72, 4.76, 16.54], [-7.61, 0.9, 17.54], [-5.79, 4.21, 18.43], [-7.75, 5.11, 18.69], [-5.71, 2.56, 19.82], [-7.78, 3.04, 20.26], [-3.86, 3.97, 6.97], [-3.86, 0.38, 7.11], [-1.93, 1.34, 7.38], [-1.93, 5.92, 8.77], [-5.79, 0.02, 9.1], [-3.85, 3.17, 9.98], [-1.93, 6.44, 10.96], [-1.93, 0.52, 11.27], [-1.93, 4.83, 12.49], [-3.86, 5.88, 12.8], [-3.86, 2.13, 13.72], [-1.93, 5.35, 14.65], [-3.86, 6.41, 14.95], [-1.92, 3.7, 16.12], [-3.86, 4.75, 16.5], [-3.86, 0.95, 17.64], [-1.91, 4.27, 18.32], [-3.85, 5.34, 18.61], [-1.99, 2.61, 19.71], [-3.72, 3.94, 20.3], [-0.01, 3.97, 6.97], [-0.0, 0.38, 7.11], [-9.65, 1.34, 7.38], [-9.64, 5.92, 8.77], [-1.93, 0.02, 9.1], [0.0, 3.17, 9.98], [-9.64, 6.44, 10.96], [-9.64, 0.52, 11.27], [-9.64, 4.83, 12.49], [0.0, 5.88, 12.8], [0.0, 2.13, 13.72], [-9.64, 5.35, 14.65], [0.0, 6.41, 14.95], [-9.64, 3.68, 16.1], [0.01, 4.75, 16.51], [-0.15, 0.85, 17.59], [-9.65, 4.11, 18.35], [0.02, 5.21, 18.68], [-9.73, 2.33, 19.59], [-0.01, 3.51, 20.23], [-4.41, 1.22, 36.23], [-2.16, 2.38, 35.55], [-4.41, 1.22, 33.58], [-2.16, 2.38, 32.94], [-4.4, 1.24, 30.65], [-2.16, 2.4, 30.16], [-4.41, 1.24, 28.01], [-2.16, 2.4, 27.51], [-4.39, 1.12, 25.3], [-2.23, 2.44, 24.85], [-4.36, 1.12, 22.72], [-2.13, 2.33, 22.34], [-3.44, 4.7, 36.23], [-1.2, 5.87, 35.55], [-3.44, 4.71, 33.58], [-1.19, 5.87, 32.94], [-3.44, 4.72, 30.65], [-1.19, 5.89, 30.16], [-3.44, 4.73, 28.01], [-1.19, 5.89, 27.51], [-3.44, 4.77, 25.13], [-1.18, 5.86, 24.5], [-3.41, 4.69, 22.38], [-1.21, 5.99, 21.76], [-7.94, 2.38, 36.23], [-5.69, 3.54, 35.55], [-7.94, 2.38, 33.58], [-5.69, 3.55, 32.94], [-7.94, 2.4, 30.65], [-5.69, 3.56, 30.16], [-7.94, 2.4, 28.01], [-5.69, 3.56, 27.51], [-7.95, 2.4, 25.19], [-5.62, 3.4, 24.86], [-8.03, 2.64, 22.49], [-5.71, 3.63, 22.36], [-6.98, 5.86, 36.23], [-6.66, 0.05, 35.55], [-6.98, 5.87, 33.58], [-6.66, 0.06, 32.94], [-6.97, 5.88, 30.65], [-6.66, 0.08, 30.16], [-6.98, 5.89, 28.01], [-6.66, 0.08, 27.51], [-6.94, 5.82, 25.21], [-6.64, 0.1, 24.54], [-7.01, 6.05, 22.63], [-6.63, 0.15, 21.83], [0.09, 3.54, 36.23], [-9.23, 4.7, 35.55], [0.09, 3.55, 33.58], [-9.23, 4.71, 32.94], [0.09, 3.56, 30.65], [-9.23, 4.73, 30.16], [0.09, 3.57, 28.01], [-9.23, 4.73, 27.51], [0.13, 3.54, 25.15], [-9.22, 4.75, 24.52], [0.09, 3.72, 22.41], [-9.21, 4.98, 21.81], [-0.87, 0.05, 36.23], [-10.19, 1.22, 35.55], [-0.87, 0.06, 33.58], [-10.19, 1.22, 32.94], [-0.87, 0.07, 30.65], [-10.19, 1.24, 30.16], [-0.87, 0.08, 28.01], [-10.19, 1.24, 27.51], [-0.87, 0.07, 25.23], [-10.11, 1.16, 24.66], [-0.89, 0.04, 22.65], [-10.23, 1.31, 22.07]], "relaxed_positions_A": [[-7.72, 3.97, 6.97], [-7.71, 0.38, 7.11], [-5.79, 1.34, 7.38], [-5.79, 5.92, 8.77], [-9.64, 0.02, 9.1], [-7.71, 3.17, 9.98], [-5.78, 6.44, 10.96], [-5.79, 0.52, 11.27], [-5.78, 4.83, 12.49], [-7.71, 5.88, 12.8], [-7.71, 2.13, 13.72], [-5.78, 5.35, 14.65], [-7.71, 6.41, 14.95], [-5.78, 3.71, 16.15], [-7.72, 4.75, 16.53], [-7.74, 0.88, 17.55], [-5.8, 4.23, 18.43], [-7.75, 5.18, 18.64], [-5.71, 2.59, 19.83], [-7.75, 3.0, 20.33], [-3.86, 3.97, 6.97], [-3.86, 0.38, 7.11], [-1.93, 1.34, 7.38], [-1.93, 5.92, 8.77], [-5.79, 0.02, 9.1], [-3.85, 3.17, 9.98], [-1.93, 6.44, 10.96], [-1.93, 0.52, 11.27], [-1.93, 4.83, 12.49], [-3.86, 5.88, 12.8], [-3.86, 2.13, 13.72], [-1.93, 5.35, 14.65], [-3.86, 6.41, 14.95], [-1.93, 3.71, 16.12], [-3.87, 4.76, 16.5], [-3.87, 0.94, 17.69], [-1.92, 4.28, 18.31], [-3.85, 5.36, 18.61], [-1.98, 2.64, 19.71], [-3.7, 3.95, 20.31], [-0.01, 3.97, 6.97], [-0.0, 0.38, 7.11], [-9.65, 1.34, 7.38], [-9.64, 5.92, 8.77], [-1.93, 0.02, 9.1], [0.0, 3.17, 9.98], [-9.64, 6.44, 10.96], [-9.64, 0.52, 11.27], [-9.64, 4.83, 12.49], [0.0, 5.88, 12.8], [0.0, 2.13, 13.72], [-9.64, 5.35, 14.65], [0.0, 6.41, 14.95], [-9.64, 3.69, 16.11], [0.01, 4.75, 16.51], [-0.1, 0.84, 17.63], [-9.64, 4.15, 18.37], [0.01, 5.23, 18.66], [-9.71, 2.38, 19.64], [-0.01, 3.54, 20.24], [-4.37, 1.24, 36.27], [-2.12, 2.4, 35.58], [-4.37, 1.24, 33.62], [-2.12, 2.4, 32.98], [-4.37, 1.26, 30.69], [-2.12, 2.42, 30.19], [-4.37, 1.26, 28.05], [-2.12, 2.42, 27.54], [-4.32, 1.05, 25.29], [-2.28, 2.52, 24.85], [-4.35, 1.14, 22.77], [-2.07, 2.25, 22.34], [-3.41, 4.72, 36.27], [-1.16, 5.88, 35.58], [-3.41, 4.73, 33.62], [-1.16, 5.89, 32.98], [-3.4, 4.74, 30.69], [-1.16, 5.91, 30.19], [-3.41, 4.75, 28.05], [-1.16, 5.91, 27.54], [-3.44, 4.85, 25.12], [-1.08, 5.79, 24.64], [-3.28, 4.55, 22.42], [-1.21, 5.98, 21.89], [-7.9, 2.4, 36.27], [-5.66, 3.56, 35.58], [-7.9, 2.4, 33.62], [-5.65, 3.57, 32.98], [-7.9, 2.42, 30.69], [-5.65, 3.58, 30.19], [-7.9, 2.42, 28.05], [-5.65, 3.58, 27.54], [-7.92, 2.53, 25.22], [-5.47, 3.29, 24.92], [-8.01, 2.58, 22.57], [-5.67, 3.6, 22.41], [-6.94, 5.88, 36.27], [-6.62, 0.07, 35.58], [-6.94, 5.89, 33.62], [-6.62, 0.08, 32.98], [-6.94, 5.9, 30.69], [-6.62, 0.1, 30.19], [-6.94, 5.91, 28.05], [-6.62, 0.1, 27.54], [-6.86, 5.79, 25.23], [-6.71, 0.25, 24.72], [-7.03, 6.09, 22.71], [-6.63, 0.11, 22.04], [0.13, 3.56, 36.27], [-9.19, 4.72, 35.58], [0.13, 3.57, 33.62], [-9.19, 4.73, 32.98], [0.13, 3.58, 30.69], [-9.19, 4.74, 30.19], [0.13, 3.59, 28.05], [-9.19, 4.75, 27.54], [0.15, 3.5, 25.13], [-9.19, 4.8, 24.69], [0.05, 3.76, 22.42], [-9.18, 4.88, 21.98], [-0.84, 0.07, 36.27], [-10.15, 1.24, 35.58], [-0.84, 0.08, 33.62], [-10.15, 1.24, 32.98], [-0.83, 0.09, 30.69], [-10.15, 1.26, 30.19], [-0.84, 0.1, 28.05], [-10.15, 1.26, 27.54], [-0.83, 0.15, 25.21], [-10.01, 1.13, 24.74], [-0.87, -0.04, 22.67], [-10.24, 1.32, 22.13]], "largest_force_eV_per_A": 0.078}, "run_times": ["structure search with the learned potential PET-MAD and D3 (132 atoms): 224 s on 16 vCPUs (AMD EPYC).", "r²SCAN+rVV10 relaxation of a slab in our DFT code, 7 runs (60 to 132 atoms): 47 to 648 s each on 16 vCPUs (AMD EPYC, Intel Xeon).", "r²SCAN+rVV10 single point of a slab in our DFT code, 3 runs (132 atoms): 201 to 246 s each on 60 vCPUs (Intel Xeon).", "r²SCAN+rVV10 single point of a slab in our DFT code, 4 runs (60 to 72 atoms): 56 to 153 s each on 16 vCPUs (AMD EPYC, Intel Xeon)."]}